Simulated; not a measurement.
{"title": "Diffusion of C through HfB₂, as an interstitial", "series": ["C in conducting borides, oxides and phosphides, between the sites", "Light impurities in HfB₂, between the sites"], "method": "Plane-wave PAW DFT in VASP 6.6.1, in a neutral periodic cell of the ideal crystal, of fixed size, with no spin–orbit coupling. The supercells have no spin, though PBEsol tested the guest's main structures for a moment. The learned potentials PET-OMat-S 1.0 and PET-MAD-S 1.6 proposed structures and shaped the optimiser's steps, and give none of the values. r²SCAN relaxed them with quicker settings: a coarse 2×2×2 k-mesh, a smearing of 0.2 eV, a cutoff of 400 eV, and softer PAW datasets, some with fewer semicore shells. Those also gave the guest's force constants, by central differences with the host held still. Its final energies are single points at 500 eV, with the recommended or harder datasets, on a 5×5×4 mesh in the coarse mesh's density (Harris's energy), extrapolated from a smearing of 0.1 eV to none. For those each structure was given any symmetry that it had within 0.1 Å, and stretched to those datasets' lattice, which was relaxed at 800 eV. r²SCAN+rVV10, PBEsol and RPBE gave single points at those structures on the coarse mesh, stretched to each one's own lattice (for r²SCAN+rVV10 only to first order, by the pressure), and take r²SCAN's correction for the mesh and its force constants. Each relaxed its own gases and elements.", "search": "Between them the potentials found 10 forms and tried 77 paths. r²SCAN's runs on those that could matter numbered 13 for single points, 1 for relaxations and 7 for searches for saddles. Each new saddle that converged was followed down to its ends. Twenty random cases were searched again, harder and from another seed but with the same potentials. They gave no path that was over 0.02 eV (1%) lower. The guest may push out a host atom that stays near, but the crystal has no other defect. In a real film, grain boundaries are often much faster than the lattice.", "definitions": "A migration barrier is the highest saddle of the lowest path found on which the guest can travel without end in those directions, over its lowest form. Directions are on the conventional cell's three axes. The diffusivity is a lone interstitial's, from harmonic transition-state theory for each hop found, summed over the crystal's network of them. It counts only the guest's own vibrations, and leaves out the host's, tunnelling, recrossing, expansion, melting and changes of phase. The theory fails where a barrier is under a few kT, and an error of 0.1 eV is 0.75 decades at 400 °C. The activation energy and D₀ are those of the tangent to ln D against 1/kT. The permeability is the interstitials' steady flux times a film's thickness, with 1 bar of each named gas on one side and no guest on the other. It assumes a dilute solution, surfaces in equilibrium with the gases, and that no compound of the guest forms, so under a reactive gas it's only a coefficient, to be scaled down to the guest's real activity. A relaxation volume is the defect's swelling of the crystal at a fixed shape: the rise in the cell's pressure times its volume, over the bulk modulus for an even scaling of the perfect crystal. A free crystal's can differ much where the crystal is anisotropic or its atoms shift under pressure, and a small one even in sign. The strain energy is roughly what the even swelling would release, and hasn't been taken off.", "known_errors": "The main method was set against measurements of B, C, N or O in compounds: 1 of its activation energies was off by 8% (0.17 eV too high). That had too few cases for a verdict. Any other quantity here is unchecked. In tests, a still finer mesh moved barriers by up to 0.04 eV (3%) in eight cases, harder datasets at 600 eV by up to 0.01 eV (1%) in six, and a self-consistent density by as much in five. The fine mesh's own correction can be 0.2 eV (about 10%), so the path that the coarse one chose may not be quite the lowest. The cell's size wasn't tested. Relaxation volumes come from the coarse mesh, and were up to 12% off for five interstitials, and probably about 20% for copper's vacancy, though one doubtful test gave 50%. A hop that seemed to lie well under the highest had only one single point, which can miss its top.", "host": {"name": "HfB₂", "structure": "AlB₂ type", "space_group": "P6/mmm (191)", "r²SCAN lattice constants, Å": [3.136, 3.136, 3.481], "r²SCAN bulk modulus, under a uniform stretch with no relaxation, GPa": 262, "supercell": "192 sites, about 13 Å or more from their images", "formation energy, eV per atom": {"r²SCAN": -1.09, "r²SCAN+rVV10": -1.11, "PBEsol": -1.08, "RPBE": -0.98}, "r²SCAN mean Bader charges, e": {"Hf": 1.64, "B": -0.82}}, "traps": "In r²SCAN, the B vacancy binds this guest by 6.10 eV. In r²SCAN, the Hf vacancy binds this guest by 1.14 eV. That vacancy isn't a plain one: with the guest a host atom leaves its site. With vacancies in equilibrium, r²SCAN has at most about 10^-24 of the guests as interstitials at 400 °C. So a measured diffusivity would be that much lower, unless the guest moves faster with vacancies, which wasn't calculated. Such traps lower the effective diffusivity, but not the steady permeation by interstitials.", "values": {"migration barrier within the (0 0 1) plane, eV": {"static": {"r²SCAN": 1.35, "r²SCAN+rVV10": 1.33, "PBEsol": 1.26, "RPBE": 1.29}, "with zero-point energies": {"r²SCAN": 1.29, "r²SCAN+rVV10": 1.27, "PBEsol": 1.2, "RPBE": 1.24}}, "migration barrier in all three dimensions, eV": {"static": {"r²SCAN": 2.21, "r²SCAN+rVV10": 2.17, "PBEsol": 1.97, "RPBE": 2.12}, "with zero-point energies": {"r²SCAN": 2.16, "r²SCAN+rVV10": 2.12, "PBEsol": 1.92, "RPBE": 2.07}}, "agreement": "r²SCAN, r²SCAN+rVV10, PBEsol and RPBE put the lowest static barrier from 1.26 to 1.35 eV, a spread of 7% of r²SCAN's value.", "diffusivity in the fastest direction": {"direction, in r²SCAN at 400 °C": "within the (0 0 1) plane", "log₁₀ D, with D in m²/s": {"100 °C": {"r²SCAN": -24.2, "r²SCAN+rVV10": -24.0, "PBEsol": -23.0, "RPBE": -23.5}, "400 °C": {"r²SCAN": -16.2, "r²SCAN+rVV10": -16.1, "PBEsol": -15.6, "RPBE": -15.8}, "800 °C": {"r²SCAN": -12.5, "r²SCAN+rVV10": -12.4, "PBEsol": -12.1, "RPBE": -12.3}}, "activation energy at 400 °C, eV": {"r²SCAN": 1.33, "r²SCAN+rVV10": 1.31, "PBEsol": 1.24, "RPBE": 1.27}, "log₁₀ D₀ at 400 °C, with D₀ in m²/s": {"r²SCAN": -6.3, "r²SCAN+rVV10": -6.3, "PBEsol": -6.3, "RPBE": -6.3}}, "diffusivity in the slowest direction": {"direction, in r²SCAN at 400 °C": "along [0 0 1]", "log₁₀ D, with D in m²/s": {"100 °C": {"r²SCAN": -35.3, "r²SCAN+rVV10": -34.8, "PBEsol": -32.1, "RPBE": -34.1}, "400 °C": {"r²SCAN": -22.1, "r²SCAN+rVV10": -21.9, "PBEsol": -20.4, "RPBE": -21.5}, "800 °C": {"r²SCAN": -16.0, "r²SCAN+rVV10": -15.9, "PBEsol": -14.9, "RPBE": -15.6}}, "activation energy at 400 °C, eV": {"r²SCAN": 2.18, "r²SCAN+rVV10": 2.15, "PBEsol": 1.95, "RPBE": 2.09}, "log₁₀ D₀ at 400 °C, with D₀ in m²/s": {"r²SCAN": -5.8, "r²SCAN+rVV10": -5.8, "PBEsol": -5.8, "RPBE": -5.8}}, "log₁₀ of the permeability in the fastest direction, in atoms m⁻¹ s⁻¹": {"under CH₄ and H₂": {"100 °C": {"r²SCAN": -74.7, "r²SCAN+rVV10": -73.7, "PBEsol": -73.2, "RPBE": -72.0}, "400 °C": {"r²SCAN": -29.1, "r²SCAN+rVV10": -28.5, "PBEsol": -28.2, "RPBE": -27.6}, "800 °C": {"r²SCAN": -7.6, "r²SCAN+rVV10": -7.3, "PBEsol": -7.1, "RPBE": -6.7}}}}, "the lowest form, in r²SCAN": {"form": "The guest lies 0.9 Å from the nearest site, which is one of B.", "guest's nearest atoms' distances, Å": {"B": [1.39, 1.39]}, "guest's Bader charge, e": -2.52, "guest's Bader volume, Å³": 10.5, "quanta of the guest's vibrations, meV": [61, 61, 181], "relaxation volume, Å³": 11.9, "strain energy of the fixed cell, eV": 0.06, "atoms around the guest (x y z from it, Å)": "B -1.20 0.69 0.00; B 1.20 -0.69 0.00; Hf -0.77 -1.33 -1.68; Hf 0.77 1.33 -1.68; Hf -0.77 -1.33 1.68; Hf 0.77 1.33 1.68; B -0.91 2.39 0.00; B -2.52 -0.41 0.00; B 0.91 -2.39 0.00; B 2.52 0.41 0.00; B -2.35 -2.24 0.00; B 0.76 3.16 0.00; B -0.76 -3.16 0.00; B 2.35 2.24 0.00; Hf -2.44 1.41 -1.78; Hf 2.44 -1.41 -1.78; Hf -2.44 1.41 1.78; Hf 2.44 -1.41 1.78"}, "the highest saddle for travel within the (0 0 1) plane, in r²SCAN": {"on a hop in which": "the guest moves 1.03 Å", "form": "The guest lies 0.78 Å from the nearest site, which is one of B. Site with no atom of its own within 0.7 Å: B (0.8 Å from the guest). An atom of B (1.4 Å from the guest) lies off the sites, or shares one.", "guest's nearest atoms' distances, Å": {"B": [1.4, 1.59]}, "guest's Bader charge, e": -2.33, "guest's Bader volume, Å³": 10.4, "quanta of the guest's vibrations across the path, meV": [53, 143], "relaxation volume, Å³": 11.1, "strain energy of the fixed cell, eV": 0.05, "atoms around the guest (x y z from it, Å)": "B 1.06 0.03 -0.92; B -1.17 0.99 -0.45; B 0.58 -1.74 -0.55; Hf -1.15 -0.91 1.36; Hf 0.56 1.85 1.20; Hf 2.12 -0.81 1.18; Hf -0.96 -0.81 -2.22; B 2.34 1.03 -0.62; B -2.65 0.07 -0.49; B -1.01 -2.65 -0.52; B -1.00 2.77 -0.51; Hf 0.61 1.90 -2.31; B 0.55 0.06 3.00; B -2.58 -1.75 -0.51; B -1.01 0.96 2.97; Hf 2.26 -0.89 -2.38; Hf -2.61 1.88 1.25; B 2.16 -2.66 -0.53; B 0.56 -1.74 2.96"}, "the highest saddle for travel in all three dimensions, in r²SCAN": {"on a hop in which": "the guest moves 0.88 Å", "form": "The guest lies 1.56 Å from the nearest site, which is one of B.", "guest's nearest atoms' distances, Å": {"B": [1.58, 1.82], "Hf": [1.96, 1.96]}, "guest's Bader charge, e": -1.81, "guest's Bader volume, Å³": 9.2, "quanta of the guest's vibrations across the path, meV": [81, 124], "relaxation volume, Å³": 10.6, "strain energy of the fixed cell, eV": 0.05, "atoms around the guest (x y z from it, Å)": "B 0.00 -0.42 1.52; B 0.00 -0.30 -1.80; Hf 1.86 0.59 -0.25; Hf -1.86 0.59 -0.25; B 0.00 1.42 1.47; Hf 0.00 -2.19 -0.19; B 0.00 1.52 -2.05; B -1.64 -1.31 1.60; B 1.64 -1.31 1.60; B -1.61 -1.26 -1.98; B 1.61 -1.26 -1.98; B 1.57 2.34 1.50; B -1.57 2.34 1.50; Hf 0.00 3.27 -0.24; B 1.58 2.37 -1.96; B -1.58 2.37 -1.96"}, "path": {"about": "These hops can be repeated without end, with any steps between forms that differ by under 0.35 Å, which are taken to have no barrier and aren't listed. Energies here are r²SCAN's with the quicker settings, which can be 0.1 eV or more off, over form A, which is the lowest. A form with no energy wasn't fully relaxed in DFT, and its shape may be a learned potential's.", "forms": {"A": {"energy, eV": 0.0, "form": "The guest lies 0.9 Å from the nearest site, which is one of B.", "guest's nearest atoms' distances, Å": {"B": [1.39, 1.39]}}, "B": {"energy, eV": null, "form": "The guest lies 0.84 Å from the nearest site, which is one of B. Site with no atom of its own within 0.7 Å: B (0.8 Å from the guest). An atom of B (1.4 Å from the guest) lies off the sites, or shares one.", "guest's nearest atoms' distances, Å": {"B": [1.41, 1.72, 1.72]}}}, "hops": [{"from": "A", "to": "B", "in which": "the guest moves 1.03 Å", "top, eV": 1.28}, {"from": "B", "to": "A", "in which": "the guest moves 1.03 Å", "top, eV": 1.28}]}, "run_times": ["a perfect crystal, relaxed in r²SCAN in VASP, 5 runs (2 to 12 atoms): 68 to 417 s each on 32 vCPUs (AMD EPYC, Intel Xeon).", "a perfect crystal, relaxed in PBEsol in VASP, 4 runs (2 to 12 atoms): 49 to 209 s each on 32 vCPUs (AMD EPYC, Intel Xeon).", "a perfect crystal, relaxed in RPBE in VASP, 4 runs (2 to 12 atoms): 35 to 324 s each on 32 vCPUs (AMD EPYC, Intel Xeon).", "a perfect crystal, relaxed in r²SCAN+rVV10 in VASP, 4 runs (2 to 12 atoms): 68 to 400 s each on 32 vCPUs (AMD EPYC, Intel Xeon).", "a reference gas, relaxed in r²SCAN in VASP, with its vibrations, 2 runs (2 to 5 atoms): 197 to 443 s each on 16 vCPUs (AMD EPYC).", "a reference gas, relaxed in PBEsol in VASP, with its vibrations, 2 runs (2 to 5 atoms): 195 to 223 s each on 16 vCPUs (AMD EPYC).", "a reference gas, relaxed in RPBE in VASP, with its vibrations, 2 runs (2 to 5 atoms): 90 to 269 s each on 16 vCPUs (AMD EPYC, Intel Xeon).", "a reference gas, relaxed in r²SCAN+rVV10 in VASP, with its vibrations, 2 runs (2 to 5 atoms): 550 to 2,214 s each on 16 vCPUs (AMD EPYC).", "single points in r²SCAN and r²SCAN+rVV10 in VASP, with Bader charges by critic2, and r²SCAN's levels on the fine mesh, 4 runs (192 to 193 atoms): 2,950 to 7,917 s each on 32 vCPUs (AMD EPYC, Intel Xeon).", "a PBEsol single point in VASP, on the coarse mesh, 4 runs (192 to 193 atoms): 1,395 to 2,250 s each on 16 vCPUs (AMD EPYC, Intel Xeon).", "a RPBE single point in VASP, on the coarse mesh, 4 runs (192 to 193 atoms): 1,730 to 2,489 s each on 16 vCPUs (AMD EPYC, Intel Xeon).", "a search for forms and paths with the learned potential PET-OMat-S 1.0, which only proposes structures (193 atoms): 1,165 s on 8 vCPUs (AMD EPYC).", "a search for forms and paths with the learned potential PET-MAD-S 1.6, which only proposes structures (193 atoms): 4,184 s on 8 vCPUs (Intel Xeon).", "the choice of the next runs, with any further paths from the learned potential PET-OMat-S 1.0, 9 runs: 1 to 232 s each on 4 vCPUs (AMD EPYC, Intel Xeon).", "a r²SCAN single point in VASP, to screen a proposed structure, 13 runs (193 atoms): 803 to 3,534 s each on 16 vCPUs (AMD EPYC, Intel Xeon).", "a r²SCAN relaxation in VASP, with the guest's force constants (193 atoms): 3,050 s on 32 vCPUs (AMD EPYC).", "a r²SCAN search for a saddle in VASP, with the guest's force constants and a descent to its ends, 7 runs (193 atoms): 840 to 9,564 s each on 32 vCPUs (AMD EPYC, Intel Xeon).", "PBEsol single points in VASP, with and without spin, 2 runs (193 atoms): 2,245 to 3,693 s each on 16 vCPUs (AMD EPYC, Intel Xeon)."]}